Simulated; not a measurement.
{"formula": "MnSn2F6", "space_group": "C2/c", "property": "band gap and magnetic moments under pressure", "method": {"name": "r²SCAN+U+rVV10 (U = 1.7 eV on Mn), from cells of slightly less and more volume with the shape and atoms relaxed, at 0 K", "program": "dft", "known_error": "In our tests of r²SCAN on nine mostly stiff crystals without moments, the gap's dE/d ln V was on average 1.0 eV from the measured one and its dE/dP 7 meV per GPa, though a soft crystal's error per GPa can be many times that, and those tests say nothing of a magnet's slopes."}, "notes": ["The slopes leave out spin–orbit coupling, which can change them.", "The remaining notes are on the crystal's structure and ground state.", "In our tests on five chlorides and bromides, the gap in r²SCAN with a U was up to 1.5 eV too narrow. We have tested no fluoride, whose gap may be several eV too narrow.", "r²SCAN+U+rVV10 can choose the wrong magnetic order, or give one to a crystal that really has none."], "caution": "Some of these results are doubtful; see the notes after them.", "values": {"gap_slope_with_pressure_meV_per_GPa": null, "gap_slope_with_log_volume_eV": null, "least_direct_gap_slope_with_log_volume_eV": null, "log_moment_slope_with_log_volume": null, "hydrostatic_bulk_modulus_GPa": null}, "structure": {"cell": {"a": 9.199, "b": 13.204, "c": 5.283, "beta": 100.57}, "sites": [["Mn", "4e", 0, 0.0842, 0.25], ["Sn", "8f", 0.1829, 0.3986, 0.0384], ["F", "8f", 0.1206, 0.4336, 0.6398], ["F", "8f", 0.1267, 0.1794, 0.0767], ["F", "8f", 0.1441, 0.0172, 0.5661]], "relaxed_in": "r²SCAN+U+rVV10 (U = 1.7 eV on Mn)", "starting_structure": "a calculated one from the Alexandria database"}, "ground_state": {"method": "r²SCAN+U+rVV10", "program": "dft", "energy_above_hull_meV_per_atom": 87, "band_gap_eV": 3.6, "band_gap_with_spin_orbit_eV": 3.58, "magnetic_order": "ferromagnetic", "kind_of_order_is_decided_in_this_method": false}, "notes_on_the_results": {"notes": ["Under pressure the cell shears or folds, by up to 8.6%, so no slope is given.", "A small strain leads to a lower energy, so the structure may be unstable, and these results are for it with its symmetry kept.", "The remaining notes are on the crystal's structure and ground state.", "The magnetic order is undecided, since the lowest states are too close to rank with confidence.", "The gap depends on the order: in r²SCAN+U+rVV10 and on the same k-points, another state, with opposed spins and no net moment, has a gap that is 0.15 eV wider."]}, "run_times": {"this_property": ["r²SCAN+U+rVV10 relaxation in a fixed cell, 7 runs (18 atoms, 128 k-points, spin-polarised): from 14 s (1 step) to 87 s (10 steps) on 16 vCPUs, summing to 5.4 min."]}}